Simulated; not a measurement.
{"formula": "TiTa2Ru5B2", "space_group": "P4/mbm", "property": "orbital make-up of the electronic states", "method": {"name": "r²SCAN, with Löwdin's projections of the states", "program": "our DFT code", "known_error": "In our tests on 61 crystals, our DFT code and VASP agreed within 0.05 eV on a centre and 1 point on a share nine times in ten, but another choice of orbitals often changes a share by 10 to 60% of itself, and typically moves a centre by 0.1 eV, or by 0.3 for an early metal's d and 0.7 for a metal's p."}, "notes": ["Our DFT code projects the states on free atoms' orbitals, made orthogonal by Löwdin's method, and our own script averages over energy, so counts and shares are approximate.", "A shell's centre is the mean energy of the middle 80% of its filled states, over all its element's atoms, and its marks are the means around their 10% and 90% points. Its count includes its share of the bonds, so a formally empty shell has one too.", "Energies are from the Fermi level, and states are counted down to −12 eV, or −17 for Ti 3d, Ta 5d and B 2p. A shell may have gaps between its marks, so its centre is a mean and needn't be a level. Weight in a distant band can pull a mark far out, and the centre too.", "Densities of states are of both spins, and are converged to about 5%, except beside narrow peaks and in dips. Those at the Fermi level are averaged over about 0.1 eV, so beside a steep edge they take in its tail.", "The rest of the states lies in shells that aren't named, such as most elements' outer s, or in no orbital, as between the atoms. Most metals' empty p shells aren't projected on, so their neighbours' counts and shares take in part of that weight.", "These states are calculated without spin–orbit coupling, which would split Ta 5d."], "values": {"filled_shells": {"Ti 3d": {"electrons_per_atom": 2.8, "centre_eV": -2.51, "lower_mark_eV": -4.6, "upper_mark_eV": -0.9}, "Ta 5d": {"electrons_per_atom": 3.7, "centre_eV": -2.99, "lower_mark_eV": -5.7, "upper_mark_eV": -0.9}, "Ru 4d": {"electrons_per_atom": 7.3, "centre_eV": -3.11, "lower_mark_eV": -5.8, "upper_mark_eV": -1.0}, "B 2p": {"electrons_per_atom": 2.5, "centre_eV": -4.66, "lower_mark_eV": -6.6, "upper_mark_eV": -1.5}}, "states_at_the_fermi_level_per_eV_per_atom": 0.22, "mean_states_per_eV_per_atom_in_ranges_from_the_fermi_level": {"−1.5 to 0 eV": 0.68, "−0.3 to 0 eV": 0.23, "0 to 0.3 eV": 0.22, "0 to 1.5 eV": 0.51}, "shares_at_the_fermi_level_percent": {"Ru 4d": 44, "Ta 5d": 30, "Ti 3d": 8, "B 2p": 7, "the rest": 11}, "states_at_the_fermi_level_per_eV_per_atom_of_its_element": {"Ti 3d": 0.18, "Ta 5d": 0.32, "Ru 4d": 0.19, "B 2p": 0.077}}, "structure": {"cell": {"a": 9.274, "c": 3.002}, "sites": [["Ti", "2a", 0, 0, 0], ["Ta", "4g", 0.1769, 0.6769, 0], ["Ru", "2c", 0, 0.5, 0.5], ["Ru", "8j", 0.0708, 0.2159, 0.5], ["B", "4g", 0.3763, 0.8763, 0]], "relaxed_in": "r²SCAN", "starting_structure": "a calculated one from the Alexandria database"}, "ground_state": {"method": "r²SCAN", "program": "our DFT code", "energy_above_hull_meV_per_atom": 0, "magnetic_order": "none"}, "notes_on_the_results": {"notes": ["Within 1.5 eV of the Fermi level the density of states, per eV and atom and averaged over about 0.1 eV, is highest (1.41) at +1.35 eV. Within 1.5 eV of the Fermi level it is lowest (0.11) at +0.65 eV."]}, "run_times": {"this_property": ["Our DFT code, r²SCAN single point with density of states (20 atoms, 192 k-points, 1,078-point k-mesh for the density of states): 35 s on 16 vCPUs (AMD EPYC)."]}}